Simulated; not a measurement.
{"material": "amorphous SiO₂/largely crystalline HfO₂ with an oxide layer of 75% Mg and 25% Y", "family": "dipole layers between amorphous silica and largely crystalline hafnia", "design": {"dopant": "Mg", "codopant": "Y", "share": 25}, "added_cations_1e14_per_cm2": {"Mg": 5.44, "Y": 1.81}, "method": "Learned potentials made this structure. NEP89 quenched the two films, and PET-MAD relaxed them, and then, with every mass set to 25 u, melted the middle of the stack at 5000 K, held it at 3200 K for 4.5 ps, cooled it to 1400 K in 9 ps and then to 100 K, and relaxed it. r²SCAN at 500 eV (PAW, Γ point, dipole correction) then relaxed it for up to 12 steps, towards 0.12 eV/Å. Atoms tagged 0 stayed where the potentials put them, and those tagged 2 moved as one body. The undoped stacks' and crystalline oxides' values were calculated beforehand in the DFT code, with the same PAW files. A threshold shift is the vacuum step of a blank, which is the same stack with a layer of HfO₂, less this stack's.", "check_against_measurements": "This method missed its check: for six elements, differences between mean shifts were 0.32 V off, where 0.25 was allowed and predicting no change gives 0.44. That supports a large change's direction, and not its size. The other quantities are unchecked. Measured with Y alone, in other stacks: −0.14 V for 0.1 nm of its oxide, and −0.22 V for 0.7 nm (Zheng et al., IEEE Transactions on Electron Devices, 2022).", "limits": "There is no silicon channel, gate metal or fixed charge, and the layer was put at the interface by hand. The potentials have no explicit long-range electrostatics. PET-MAD's energies favour large dipoles more than r²SCAN's do, so it probably exaggerates differences between layers. The slab's free faces can set its gap. The melt's height is fixed by an assumed volume for each oxide, which the added thickness mostly repeats.", "note": "This is one small glass. Its step scatters from glass to glass by 0.6 to 1.2 V, depending on the layer, so only the mean of many is a prediction. A state's shares are as the DFT code divides it among the atoms, and another division would give other shares.", "zero_of_the_shifts": "The blank only adds HfO₂ to HfO₂, which should shift nothing, yet its vacuum step lies 0.26 ± 0.05 V from that of the stack with no layer, for an unknown cause. So the zero of these shifts is unsure by about that much, and those from the blank were mostly more negative than the measured ones.", "threshold_shift_of_all_cells_V": {"mean": -0.3, "standard_error": 0.068, "cells": 128, "mean_from_the_stack_with_no_layer": -0.035}, "r2SCAN": {"vacuum_step_hafnia_less_silica_eV": -0.339, "slab_gap_eV": 4.177, "highest_filled_state_shares": {"O": 0.95, "Si": 0.0, "Hf": 0.05, "Mg": 0.0, "Y": 0.0}, "lowest_empty_state_shares": {"O": 0.63, "Si": 0.05, "Hf": 0.23, "Mg": 0.07, "Y": 0.02}, "threshold_shift_V": -0.951, "largest_force_left_eV_per_angstrom": 0.036, "dopants": {"Mg": {"effective_coordination_number": 4.12, "oxygen_bond_angstrom": 1.991, "share_of_its_oxygens_on_Si": 0.5, "share_of_its_oxygens_on_Hf": 0.71}, "Y": {"effective_coordination_number": 4.69, "oxygen_bond_angstrom": 2.231, "share_of_its_oxygens_on_Si": 0.67, "share_of_its_oxygens_on_Hf": 0.56}}, "Si_O_Si_bridges": 39, "oxygens_on_one_Si": 18, "O_O_bonds": 0}, "structure_from_the_learned_potentials": {"cell_angstrom": [10.5, 10.5, 28.0], "elements": "O O O Si O Si Si Si Si O O O Si O O Si O O Si O Si O O Si O Si O Si O Si O O O O O Si O O Si O Si O O O O O O Si O O O O O O O Si O Si Si Si Si O Si O O O O O Si O O O O Hf O Hf Hf O O O O O O O O O Hf Hf O O O Hf O Hf O O O O Hf O Hf O O O Hf O Hf Hf O O O O Hf Hf Hf O Hf Hf O Hf O O O Hf Hf Hf O O O Hf O Hf O O O O O O O O Hf O O O O O O Mg Mg Mg O O Y O Mg O Mg Mg O O Y", "tags": "10100111100101111100001100001000111111010101001000010001111010110101010022122122122221112121112222212211211121221221111211112212122111212111122211111111111111111", "positions_angstrom": [[2.403, 5.529, 10.372], [8.64, 5.703, 7.382], [2.429, 9.814, 8.965], [5.654, 4.928, 6.572], [6.681, 10.021, 8.681], [5.37, 0.317, 8.346], [10.145, 7.356, 13.213], [2.245, 6.624, 11.655], [1.548, 4.82, 9.144], [6.353, 4.644, 8.018], [8.553, 8.902, 7.263], [4.291, 3.048, 11.069], [1.719, 0.686, 8.363], [10.411, 0.212, 11.895], [8.348, 4.432, 9.763], [10.055, 0.719, 10.398], [4.491, 9.752, 7.458], [9.199, 2.083, 10.574], [2.967, 1.622, 5.793], [2.766, 3.223, 5.482], [8.082, 9.222, 8.761], [2.188, 3.916, 7.851], [7.532, 7.877, 9.506], [9.54, 3.663, 10.545], [8.873, 7.211, 5.234], [7.969, 4.474, 8.228], [9.904, 9.843, 5.222], [2.728, 4.519, 6.436], [6.45, 1.624, 11.723], [0.227, 0.651, 5.763], [0.451, 7.987, 6.604], [4.494, 1.259, 5.3], [5.063, 1.985, 14.256], [9.214, 10.066, 9.594], [4.706, 0.689, 9.794], [3.567, 8.791, 8.386], [0.968, 1.181, 9.707], [6.017, 8.639, 11.589], [8.563, 2.838, 5.84], [8.555, 7.212, 12.762], [8.208, 5.837, 5.811], [2.953, 0.67, 14.565], [2.876, 1.287, 7.388], [5.596, 6.923, 13.968], [8.455, 3.114, 7.454], [5.592, 3.574, 5.706], [0.664, 6.773, 12.102], [9.53, 8.482, 6.05], [0.432, 0.506, 7.379], [6.58, 5.996, 5.764], [1.726, 0.815, 5.101], [2.793, 8.078, 11.445], [4.114, 5.325, 6.697], [0.811, 6.047, 8.39], [7.326, 1.817, 5.425], [9.843, 10.337, 13.364], [2.587, 10.246, 17.332], [2.968, 1.15, 18.073], [6.091, 7.68, 10.268], [1.43, 6.865, 7.138], [4.371, 0.559, 13.817], [1.761, 5.754, 5.987], [4.965, 1.617, 11.159], [0.453, 3.865, 9.813], [8.563, 4.352, 5.155], [3.153, 5.885, 12.841], [5.712, 1.647, 7.539], [4.681, 8.271, 9.485], [5.797, 2.002, 5.968], [6.794, 4.274, 13.16], [2.737, 7.598, 7.768], [9.898, 2.016, 5.459], [8.088, 2.886, 21.085], [9.561, 9.885, 22.47], [2.846, 8.12, 15.258], [9.563, 2.886, 22.47], [1.724, 8.135, 21.367], [4.097, 6.433, 16.856], [0.357, 4.634, 22.838], [2.837, 6.385, 21.082], [1.539, 8.367, 19.145], [5.558, 6.387, 20.888], [8.416, 1.137, 22.898], [3.165, 4.636, 22.896], [8.086, 6.389, 21.086], [4.287, 8.109, 18.694], [7.863, 0.736, 17.72], [2.725, 4.638, 17.294], [0.356, 8.136, 22.841], [5.848, 6.153, 10.583], [5.557, 9.886, 20.889], [7.626, 8.199, 17.201], [3.003, 2.428, 17.081], [2.708, 7.994, 17.42], [0.311, 2.885, 20.882], [5.605, 1.135, 22.845], [2.839, 2.886, 21.082], [8.417, 8.138, 22.899], [4.311, 2.884, 22.472], [5.416, 9.873, 14.088], [6.974, 1.137, 21.374], [3.164, 1.136, 22.895], [3.325, 4.514, 15.285], [9.291, 7.06, 17.621], [6.976, 4.636, 21.372], [0.053, 0.756, 14.551], [5.336, 6.298, 18.656], [0.448, 9.849, 18.43], [0.308, 9.884, 20.883], [4.349, 1.128, 18.844], [0.309, 6.386, 20.883], [8.418, 4.638, 22.898], [8.388, 5.928, 18.923], [6.972, 8.137, 21.375], [1.726, 4.634, 21.367], [7.82, 8.311, 15.267], [8.547, 5.096, 13.441], [6.815, 8.526, 13.58], [9.272, 4.22, 18.698], [4.308, 9.885, 22.473], [1.725, 4.357, 19.138], [1.618, 6.306, 17.135], [6.763, 4.771, 19.329], [3.849, 6.476, 14.772], [1.725, 1.136, 21.366], [9.562, 6.386, 22.47], [10.113, 6.307, 14.472], [5.606, 4.635, 22.842], [6.952, 1.517, 19.201], [4.309, 6.384, 22.472], [5.56, 2.885, 20.888], [9.92, 2.273, 15.758], [0.044, 8.87, 13.706], [8.956, 9.59, 18.184], [3.164, 8.136, 22.894], [8.237, 10.371, 13.399], [0.356, 1.136, 22.838], [0.688, 3.502, 16.706], [4.357, 4.497, 18.464], [7.012, 7.763, 19.272], [0.299, 3.078, 18.738], [2.836, 9.886, 21.083], [8.085, 9.887, 21.086], [5.604, 8.136, 22.848], [7.955, 1.672, 15.948], [1.616, 1.208, 19.11], [6.448, 9.866, 17.395], [0.078, 7.023, 16.241], [1.702, 9.795, 15.186], [3.431, 2.575, 15.191], [9.022, 3.488, 14.496], [9.544, 4.33, 11.996], [5.012, 4.842, 11.941], [4.076, 0.574, 12.176], [5.412, 2.896, 19.009], [9.934, 1.389, 17.694], [4.118, 9.353, 11.19], [5.196, 9.836, 18.961], [0.676, 8.902, 16.657], [6.861, 6.299, 17.318], [7.177, 2.032, 13.701]]}, "structure_after_r2SCAN": {"cell_angstrom": [10.5, 10.5, 28.0], "elements": "O O O Si O Si Si Si Si O O O Si O O Si O O Si O Si O O Si O Si O Si O Si O O O O O Si O O Si O Si O O O O O O Si O O O O O O O Si O Si Si Si Si O Si O O O O O Si O O O O Hf O Hf Hf O O O O O O O O O Hf Hf O O O Hf O Hf O O O O Hf O Hf O O O Hf O Hf Hf O O O O Hf Hf Hf O Hf Hf O Hf O O O Hf Hf Hf O O O Hf O Hf O O O O O O O O Hf O O O O O O Mg Mg Mg O O Y O Mg O Mg Mg O O Y", "tags": "10100111100101111100001100001000111111010101001000010001111010110101010022122122122221112121112222212211211121221221111211112212122111212111122211111111111111111", "positions_angstrom": [[2.378, 5.384, 10.349], [8.64, 5.703, 7.382], [2.418, 9.798, 8.932], [5.654, 4.928, 6.572], [6.681, 10.021, 8.681], [5.365, 0.312, 8.343], [9.979, 7.046, 13.122], [2.124, 6.4, 11.662], [1.5, 4.774, 9.113], [6.353, 4.644, 8.018], [8.553, 8.902, 7.263], [4.264, 2.897, 11.226], [1.719, 0.686, 8.363], [10.275, 0.129, 11.925], [8.325, 4.398, 9.768], [10.044, 0.644, 10.405], [4.504, 9.738, 7.444], [9.145, 1.985, 10.456], [2.967, 1.622, 5.793], [2.766, 3.223, 5.482], [8.082, 9.222, 8.761], [2.188, 3.916, 7.851], [7.508, 7.85, 9.462], [9.5, 3.558, 10.501], [8.873, 7.211, 5.234], [7.969, 4.474, 8.228], [9.904, 9.843, 5.222], [2.728, 4.519, 6.436], [6.376, 1.324, 11.726], [0.227, 0.651, 5.763], [0.451, 7.987, 6.604], [4.494, 1.259, 5.3], [4.887, 1.601, 14.305], [9.248, 9.98, 9.587], [4.643, 0.673, 9.747], [3.571, 8.791, 8.371], [0.971, 1.118, 9.742], [5.969, 8.426, 11.579], [8.563, 2.838, 5.84], [8.389, 6.878, 12.7], [8.208, 5.837, 5.811], [2.767, 0.241, 14.482], [2.876, 1.287, 7.388], [5.377, 6.529, 13.867], [8.455, 3.114, 7.454], [5.592, 3.574, 5.706], [0.521, 6.514, 12.004], [9.53, 8.482, 6.05], [0.432, 0.506, 7.379], [6.58, 5.996, 5.764], [1.726, 0.815, 5.101], [2.71, 7.846, 11.494], [4.114, 5.325, 6.697], [0.811, 6.047, 8.39], [7.326, 1.817, 5.425], [9.688, 10.047, 13.325], [2.346, 9.757, 17.232], [2.676, 0.658, 17.998], [6.075, 7.562, 10.202], [1.43, 6.865, 7.138], [4.214, 0.197, 13.791], [1.761, 5.754, 5.987], [4.887, 1.44, 11.194], [0.382, 3.811, 9.729], [8.563, 4.352, 5.155], [2.961, 5.595, 12.836], [5.712, 1.647, 7.539], [4.657, 8.222, 9.473], [5.797, 2.002, 5.968], [6.681, 3.992, 13.088], [2.737, 7.598, 7.768], [9.898, 2.016, 5.459], [7.757, 2.349, 21.037], [9.231, 9.348, 22.422], [2.624, 7.672, 15.238], [9.233, 2.348, 22.422], [1.394, 7.598, 21.319], [3.83, 5.958, 16.838], [0.027, 4.096, 22.79], [2.507, 5.848, 21.034], [1.244, 7.879, 19.087], [5.228, 5.85, 20.84], [8.086, 0.599, 22.85], [2.834, 4.098, 22.848], [7.755, 5.851, 21.038], [4.011, 7.621, 18.672], [7.562, 0.241, 17.647], [2.404, 4.155, 17.257], [0.026, 7.599, 22.792], [5.81, 6.028, 10.465], [5.226, 9.348, 20.841], [7.345, 7.693, 17.176], [2.692, 1.937, 17.004], [2.441, 7.525, 17.402], [-0.02, 2.347, 20.834], [5.275, 0.598, 22.797], [2.509, 2.348, 21.034], [8.086, 7.6, 22.851], [3.98, 2.347, 22.424], [5.224, 9.473, 14.026], [6.644, 0.599, 21.326], [2.833, 0.599, 22.847], [3.039, 4.086, 15.236], [9.007, 6.545, 17.594], [6.645, 4.099, 21.324], [-0.124, 0.388, 14.576], [5.037, 5.787, 18.614], [0.138, 9.356, 18.388], [-0.022, 9.347, 20.835], [4.052, 0.636, 18.78], [-0.022, 5.849, 20.835], [8.087, 4.101, 22.85], [8.083, 5.402, 18.884], [6.642, 7.6, 21.327], [1.396, 4.096, 21.319], [7.629, 7.835, 15.24], [8.446, 4.744, 13.438], [6.658, 8.146, 13.563], [8.962, 3.694, 18.649], [3.978, 9.348, 22.425], [1.416, 3.85, 19.105], [1.341, 5.845, 17.088], [6.452, 4.245, 19.268], [3.638, 6.047, 14.777], [1.395, 0.599, 21.318], [9.231, 5.849, 22.422], [9.986, 5.996, 14.384], [5.275, 4.098, 22.794], [6.648, 0.964, 19.146], [3.978, 5.847, 22.424], [5.23, 2.347, 20.84], [9.656, 1.844, 15.763], [-0.116, 8.567, 13.568], [8.65, 9.096, 18.129], [2.833, 7.598, 22.846], [8.083, 10.021, 13.386], [0.026, 0.599, 22.79], [0.412, 3.058, 16.702], [4.04, 3.992, 18.42], [6.712, 7.236, 19.221], [-0.005, 2.566, 18.728], [2.506, 9.348, 21.035], [7.755, 9.349, 21.038], [5.274, 7.598, 22.799], [7.687, 1.279, 15.923], [1.331, 0.684, 19.038], [6.16, 9.363, 17.313], [-0.196, 6.595, 16.22], [1.531, 9.385, 15.2], [3.169, 2.155, 15.122], [8.837, 3.096, 14.46], [9.525, 4.082, 12.007], [4.956, 4.781, 11.918], [3.986, 0.336, 12.139], [5.115, 2.395, 18.956], [9.642, 0.895, 17.66], [4.067, 9.082, 11.26], [4.915, 9.356, 18.904], [0.396, 8.45, 16.608], [6.569, 5.794, 17.264], [6.993, 1.74, 13.714]]}, "run_times": ["melt and quench of 2 cells with the learned potential PET-MAD, 64 runs (161 atoms): 2,203 to 5,291 s each on 4 vCPUs (AMD EPYC, Intel Xeon).", "r²SCAN relaxation, 128 runs (161 atoms): 107 to 1,640 s each on 16 vCPUs (AMD EPYC, Intel Xeon).", "HSE06 single point, 4 runs (161 atoms): 355 to 599 s each on 16 vCPUs (AMD EPYC)."]}